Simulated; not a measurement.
{"subject": "A step of wet etching: the Ge–O bond of Ge(OH)₃–OGe(OH)₃, attacked in water by HF, with 6 further water molecules", "context": "The cluster is a free molecule that stands for one site of GeO₂, with no lattice to hold it. The etchant is met in dilute HF. Clusters and etchants are crossed systematically, so this needn't be a workable etch, and one step's rate isn't a film's etch rate.", "cluster_smiles": "[OH][Ge]([OH])([OH])[O:2][Ge:1]([OH])([OH])[OH]", "etchant_smiles": "[FH:3]", "numbered_atoms": "1 is the centre, 2 leaves it, and 3 or an atom like it attacks. Protons on N, O, S and halogens are free to move, so the names are of the starting forms.", "total_charge": 0, "method": {"search": "A learned potential (OrbMol-v2), with a correction for the solvent that we fitted to DFT, searched at random for the complexes, intermediates and saddles, with protons passing directly or by way of the other molecules. It kept only paths on which the named etchant breaks the named bond, though a water may bind the centre too, and which leave the cluster's other bonds whole. So an attack by another of the molecules, on another bond or on a capping group may be faster. Most of that search ran on a quicker network that we taught to copy the potential, which then refined the lowest. All structures are closed shells, so no path by way of radicals, or of the solid's own electrons and holes, was searched.", "structures_and_vibrations": "B3LYP-D4 in PySCF, in a C-PCM continuum of water with SMD's radii (but at least 2 Å for metals), then converged the lowest candidates, followed each saddle downhill to both its ends by relaxations in short steps, and gave the vibrations, by differences of its forces. Its basis is def2-SVP on H to F, and def2-TZVP on heavier atoms without the main groups' f functions, with diffuse functions on N, chalcogens and halogens. Every structure, vibration and energy here is from DFT or beyond. ", "energies": "Final energies are single points by PySCF, in the def2-TZVPD basis with density fitting, in SMD's continuum of water at 25 °C, with SMD18's radii for Br and I and at least 2 Å for each metal. Elements past Kr have def2's scalar-relativistic core potentials, and there is no other relativity, no spin–orbit coupling and no counterpoise correction. The second continuum is C-PCM, with 1.2 times the van der Waals radii (1.32 Å for H, and at least 2.4 Å for metals) and no surface tensions. The values in a vacuum are on the same structures. There most ions with two or more negative charges don't bind their last electrons, which only the basis holds in. CCSD(T) is a composite estimate of its basis limit in a vacuum, with ωB97M-V's solvation energy added: Hartree–Fock in quadruple zeta, MP2's correlation extrapolated from triple and quadruple zeta (both by PySCF), and Psi4's DLPNO-CCSD(T) less its local MP2 in triple zeta, with its normal cut-offs, but for a tight one on pairs and looser ones on triples. The bases are jun-cc-pV(n+d)Z for H, B to F and Al to Cl, cc-pwCVnZ for the d block, and aug-cc-pwCVnZ less its highest diffuse shell for the heavier p block, with core potentials from Cu on. The d block's outer cores and the heavier p block's d shells are correlated, and other cores are frozen. On 14 small reactions of ours, the local approximation was 0.014 eV (0.6% of their mean size) from canonical CCSD(T) on average, and at most 0.04 eV (3%), and bound every complex a little too weakly.", "charges_and_bond_orders": "Charges, Wiberg's bond orders (both in intrinsic atomic orbitals) and frontier levels are ωB97M-V's in SMD. Atoms are numbered by their lines in that point's own structure, and angles are in degrees.", "free_energies": "A free energy adds to each method's energy the zero-point and thermal terms of a rigid rotor and harmonic oscillator, with Grimme's free-rotor entropy for soft modes, at 1 mol/L. Each state is the lowest arrangement that was found for it, with no symmetry number or entropy of conformers, so values are for one bond. Changes of conformer and of hydrogen bonds, the moves of protons away from an intermediate's centre or within the reactants' and products' complexes, and a metal's uptake of water are all taken to be fast.", "barriers_and_rates": "The barrier is the largest rise in free energy along the path, from the separate reactants, their complex, or any intermediate that is reached before that rise's top. B3LYP-D4, with estimated thermal terms, judges which minima off the path are so reached. But where such a minimum seemed deep enough to raise the barrier, and its way in lay within about 30 kJ/mol of that top, ωB97M-V at 25 °C settles it for all methods. Every method's barrier is along the path that is lowest by ωB97M-V, which needn't be its own lowest. Rates are Eyring's, with no tunnelling or recrossing. The continuum is that of pure water at 25 °C at every temperature, which is a rough stand-in for a hot or concentrated bath, and its own entropy is counted in the energy. Bringing molecules together costs a gas's entropy here, so a barrier from the separate reactants probably grows too fast with temperature, by roughly 15 kJ/mol in 100 K, and these rates give no reliable activation energy."}, "known_errors": "These calculations missed their check against measurements, in every method. On 31 measured rates of molecules in water, ωB97M-V's barriers are 13 kJ/mol (17%) off on average, which is over a hundredfold in rate. It orders 49 of 53 clearly different pairs of molecules' rates rightly, but its differences are about as far off as the measured ones are large. Against 19 etch rates of Si, Ge and their compounds, each taken as one site's barrier, it's 27 kJ/mol (30%) off, and orders only 16 of 21 clear pairs rightly, so it doesn't predict selectivities. Its 22 activation energies are 30 kJ/mol (51%) too low on average. No molecule tested an oxidation, fluoride's attack on Si, or any bond of Si or Ge but Si–O, and nothing tested HfO₂, ZrO₂, a low-k film or any III–V compound but AlN. In our own tests, three new searches in place of the one, with an earlier and less thorough way of following them up, moved 102 barriers by 4 kJ/mol (6%) on average, 13 of them by over 10, and by at most 26. Converging and vibrating the structures again in a triple-zeta basis on every atom moved 21 smaller cases' barriers by 1.2 kJ/mol (1.4%) on average, and by at most 4. The forces leave out the grid's response. Adding it, on a finer grid, moved 34 structures' free energies by 0.3 kJ/mol on average (0.4% of a typical barrier), and by at most 3.", "separate_reactants": {"about": "The zero of every level is the cluster alone at 1 mol/L, and the etchant together with its waters at 1 mol/L, each in the continuum.", "cluster": {"centre": "Ge6", "centre's_charge": 1.8, "centre's_neighbours": [{"atoms": "Ge6–O5", "group": "O(Ge), which leaves", "length_ang": 1.78, "bond_order": 0.73, "charge": -0.94, "hydrogen_bonds_accepted": 0}, {"atoms": "Ge6–O7", "group": "OH", "length_ang": 1.769, "bond_order": 0.79, "charge": -0.87, "hydrogen_bonds_accepted": 0, "angle_from_the_leaving_atom": 110}, {"atoms": "Ge6–O8", "group": "OH", "length_ang": 1.774, "bond_order": 0.78, "charge": -0.88, "hydrogen_bonds_accepted": 0, "angle_from_the_leaving_atom": 110}, {"atoms": "Ge6–O9", "group": "OH", "length_ang": 1.768, "bond_order": 0.79, "charge": -0.87, "hydrogen_bonds_accepted": 0, "angle_from_the_leaving_atom": 111}], "highest_filled_eV": -11.494, "lowest_empty_eV": 0.254}, "etchant_with_its_waters": {"molecules": "HF + 6 H₂O", "highest_filled_eV": -11.589}}, "mechanism": "associative: the centre takes a new group, and the bond breaks afterwards", "lowest_path_found": [{"point": "the reactants' complex", "molecules": "Ge₂H₆O₇ + F⁻ + H₃O⁺ + 5 H₂O", "free_energy_at_25_C_kJ_per_mol": {"ωB97M-V": 12.6, "PBE0-D3(BJ)": 5.8, "r²SCAN-D4": 0.1, "LC-ωPBE-D3(BJ)": 14.1}, "energy_without_thermal_terms_by_ωB97M-V_kJ_per_mol": -74.2, "centre": "Ge6", "centre's_charge": 1.78, "centre's_neighbours": [{"atoms": "Ge6–O5", "group": "O(Ge), which leaves", "length_ang": 1.778, "bond_order": 0.72, "charge": -0.93, "hydrogen_bonds_accepted": 1}, {"atoms": "Ge6–O7", "group": "OH", "length_ang": 1.758, "bond_order": 0.83, "charge": -0.89, "hydrogen_bonds_accepted": 0, "angle_from_the_leaving_atom": 109}, {"atoms": "Ge6–O8", "group": "OH", "length_ang": 1.774, "bond_order": 0.77, "charge": -0.86, "hydrogen_bonds_accepted": 1, "angle_from_the_leaving_atom": 110}, {"atoms": "Ge6–O9", "group": "OH", "length_ang": 1.778, "bond_order": 0.76, "charge": -0.83, "hydrogen_bonds_accepted": 1, "angle_from_the_leaving_atom": 104}]}, {"point": "saddle 1", "what": "Between the two ends of its descents, Ge6–F10 forms.", "unstable_mode_per_cm": "94i", "that_mode_mostly_changes": ["Ge6–F10"], "free_energy_at_25_C_kJ_per_mol": {"ωB97M-V": 19.9, "PBE0-D3(BJ)": 18.9, "r²SCAN-D4": 9.3, "LC-ωPBE-D3(BJ)": 24.5, "ωB97M-V in C-PCM": 21.3}, "energy_without_thermal_terms_by_ωB97M-V_kJ_per_mol": -62.1, "centre": "Ge6", "centre's_charge": 1.76, "centre's_neighbours": [{"atoms": "Ge6–O5", "group": "O(Ge), which leaves", "length_ang": 1.771, "bond_order": 0.74, "charge": -0.94, "hydrogen_bonds_accepted": 0}, {"atoms": "Ge6–O7", "group": "OH", "length_ang": 1.769, "bond_order": 0.8, "charge": -0.86, "hydrogen_bonds_accepted": 0, "angle_from_the_leaving_atom": 113}, {"atoms": "Ge6–O8", "group": "OH", "length_ang": 1.789, "bond_order": 0.73, "charge": -0.84, "hydrogen_bonds_accepted": 1, "angle_from_the_leaving_atom": 113}, {"atoms": "Ge6–O9", "group": "OH", "length_ang": 1.798, "bond_order": 0.71, "charge": -0.84, "hydrogen_bonds_accepted": 1, "angle_from_the_leaving_atom": 108}, {"atoms": "Ge6–F10", "group": "F", "length_ang": 2.516, "bond_order": 0.12, "charge": -0.65, "hydrogen_bonds_accepted": 1, "angle_from_the_leaving_atom": 81}]}, {"point": "intermediate 1", "what": "an adduct", "molecules": "Ge₂H₆O₇F⁻ + H₃O⁺ + 5 H₂O", "free_energy_at_25_C_kJ_per_mol": {"ωB97M-V": 6.7, "PBE0-D3(BJ)": 7.9, "r²SCAN-D4": -6.8, "LC-ωPBE-D3(BJ)": 14.9, "ωB97M-V in C-PCM": 7.4}, "energy_without_thermal_terms_by_ωB97M-V_kJ_per_mol": -92.3, "centre": "Ge6", "centre's_charge": 1.76, "centre's_neighbours": [{"atoms": "Ge6–O5", "group": "O(Ge), which leaves", "length_ang": 1.881, "bond_order": 0.55, "charge": -0.94, "hydrogen_bonds_accepted": 1}, {"atoms": "Ge6–O7", "group": "OH", "length_ang": 1.801, "bond_order": 0.73, "charge": -0.88, "hydrogen_bonds_accepted": 0, "angle_from_the_leaving_atom": 94}, {"atoms": "Ge6–O8", "group": "OH", "length_ang": 1.812, "bond_order": 0.69, "charge": -0.84, "hydrogen_bonds_accepted": 1, "angle_from_the_leaving_atom": 89}, {"atoms": "Ge6–O9", "group": "OH", "length_ang": 1.826, "bond_order": 0.66, "charge": -0.83, "hydrogen_bonds_accepted": 2, "angle_from_the_leaving_atom": 90}, {"atoms": "Ge6–F10", "group": "F", "length_ang": 1.867, "bond_order": 0.48, "charge": -0.65, "hydrogen_bonds_accepted": 0, "angle_from_the_leaving_atom": 178}]}, {"point": "saddle 2", "what": "Between the two ends of its descents, H33 moves from O15 to O5.", "unstable_mode_per_cm": "400i", "that_mode_mostly_changes": ["O15–H33", "O5–H33"], "free_energy_at_25_C_kJ_per_mol": {"ωB97M-V": 10.1, "PBE0-D3(BJ)": 10.6, "r²SCAN-D4": -2.3, "LC-ωPBE-D3(BJ)": 17.3, "ωB97M-V in C-PCM": 12.2}, "energy_without_thermal_terms_by_ωB97M-V_kJ_per_mol": -73.7, "centre": "Ge6", "centre's_charge": 1.78, "centre's_neighbours": [{"atoms": "Ge6–O5", "group": "OH(Ge), which leaves", "length_ang": 1.959, "bond_order": 0.45, "charge": -0.84, "hydrogen_bonds_accepted": 0}, {"atoms": "Ge6–O7", "group": "OH", "length_ang": 1.812, "bond_order": 0.68, "charge": -0.81, "hydrogen_bonds_accepted": 2, "angle_from_the_leaving_atom": 89}, {"atoms": "Ge6–O8", "group": "OH", "length_ang": 1.803, "bond_order": 0.71, "charge": -0.84, "hydrogen_bonds_accepted": 1, "angle_from_the_leaving_atom": 88}, {"atoms": "Ge6–O9", "group": "OH", "length_ang": 1.787, "bond_order": 0.76, "charge": -0.87, "hydrogen_bonds_accepted": 0, "angle_from_the_leaving_atom": 92}, {"atoms": "Ge6–F10", "group": "F", "length_ang": 1.845, "bond_order": 0.51, "charge": -0.64, "hydrogen_bonds_accepted": 0, "angle_from_the_leaving_atom": 179}], "other_changing_bonds": [{"atoms": "O5–H33", "length_ang": 1.152, "bond_order": 0.47}, {"atoms": "O15–H33", "length_ang": 1.271, "bond_order": 0.36}]}, {"point": "intermediate 2", "what": "an adduct", "molecules": "Ge₂H₇O₇F + 6 H₂O", "free_energy_at_25_C_kJ_per_mol": {"ωB97M-V": 7.3, "PBE0-D3(BJ)": 11.8, "r²SCAN-D4": 0.0, "LC-ωPBE-D3(BJ)": 17.6, "ωB97M-V in C-PCM": 8.4}, "energy_without_thermal_terms_by_ωB97M-V_kJ_per_mol": -85.7, "centre": "Ge6", "centre's_charge": 1.78, "centre's_neighbours": [{"atoms": "Ge6–O5", "group": "OH(Ge), which leaves", "length_ang": 2.0, "bond_order": 0.4, "charge": -0.81, "hydrogen_bonds_accepted": 0}, {"atoms": "Ge6–O7", "group": "OH", "length_ang": 1.786, "bond_order": 0.76, "charge": -0.87, "hydrogen_bonds_accepted": 0, "angle_from_the_leaving_atom": 91}, {"atoms": "Ge6–O8", "group": "OH", "length_ang": 1.795, "bond_order": 0.72, "charge": -0.84, "hydrogen_bonds_accepted": 1, "angle_from_the_leaving_atom": 86}, {"atoms": "Ge6–O9", "group": "OH", "length_ang": 1.809, "bond_order": 0.69, "charge": -0.82, "hydrogen_bonds_accepted": 2, "angle_from_the_leaving_atom": 86}, {"atoms": "Ge6–F10", "group": "F", "length_ang": 1.831, "bond_order": 0.52, "charge": -0.63, "hydrogen_bonds_accepted": 0, "angle_from_the_leaving_atom": 178}]}, {"point": "saddle 3", "what": "Between the two ends of its descents, Ge6–O5 breaks.", "unstable_mode_per_cm": "35i", "that_mode_mostly_changes": ["O5–Ge6"], "free_energy_at_25_C_kJ_per_mol": {"ωB97M-V": 14.8, "PBE0-D3(BJ)": 17.2, "r²SCAN-D4": 10.0, "LC-ωPBE-D3(BJ)": 24.2, "ωB97M-V in C-PCM": 11.9}, "energy_without_thermal_terms_by_ωB97M-V_kJ_per_mol": -66.6, "centre": "Ge6", "centre's_charge": 1.82, "centre's_neighbours": [{"atoms": "Ge6–O5", "group": "OH(Ge), which leaves", "length_ang": 2.754, "bond_order": 0.08, "charge": -0.85, "hydrogen_bonds_accepted": 0}, {"atoms": "Ge6–O7", "group": "OH", "length_ang": 1.767, "bond_order": 0.78, "charge": -0.84, "hydrogen_bonds_accepted": 1, "angle_from_the_leaving_atom": 85}, {"atoms": "Ge6–O8", "group": "OH", "length_ang": 1.769, "bond_order": 0.79, "charge": -0.87, "hydrogen_bonds_accepted": 0, "angle_from_the_leaving_atom": 70}, {"atoms": "Ge6–O9", "group": "OH", "length_ang": 1.757, "bond_order": 0.8, "charge": -0.86, "hydrogen_bonds_accepted": 1, "angle_from_the_leaving_atom": 83}, {"atoms": "Ge6–F10", "group": "F", "length_ang": 1.771, "bond_order": 0.6, "charge": -0.59, "hydrogen_bonds_accepted": 0, "angle_from_the_leaving_atom": 170}]}, {"point": "the products' complex", "molecules": "GeH₄O₄ + GeH₃O₃F + 6 H₂O", "free_energy_at_25_C_kJ_per_mol": {"ωB97M-V": 11.3, "PBE0-D3(BJ)": 6.5, "r²SCAN-D4": 3.6, "LC-ωPBE-D3(BJ)": 17.3, "ωB97M-V in C-PCM": 15.5}, "energy_without_thermal_terms_by_ωB97M-V_kJ_per_mol": -73.6, "centre": "Ge6", "centre's_charge": 1.84, "centre's_neighbours": [{"atoms": "Ge6–O5", "group": "OH(Ge), which leaves", "length_ang": 3.663, "bond_order": 0, "charge": -0.85, "hydrogen_bonds_accepted": 1}, {"atoms": "Ge6–O7", "group": "OH", "length_ang": 1.766, "bond_order": 0.78, "charge": -0.85, "hydrogen_bonds_accepted": 1}, {"atoms": "Ge6–O8", "group": "OH", "length_ang": 1.757, "bond_order": 0.82, "charge": -0.88, "hydrogen_bonds_accepted": 0}, {"atoms": "Ge6–O9", "group": "OH", "length_ang": 1.769, "bond_order": 0.78, "charge": -0.85, "hydrogen_bonds_accepted": 1}, {"atoms": "Ge6–F10", "group": "F", "length_ang": 1.753, "bond_order": 0.64, "charge": -0.57, "hydrogen_bonds_accepted": 0}]}], "barrier": {"at_25_C_kJ_per_mol": {"ωB97M-V": 19.9, "PBE0-D3(BJ)": 18.9, "r²SCAN-D4": 16.8, "LC-ωPBE-D3(BJ)": 24.5}, "range_over_the_methods_kJ_per_mol": 7.7, "that_range_as_percent_of_ωB97M-V's_barrier": 39, "by_ωB97M-V_it_runs": "from the separate reactants to saddle 1", "its_parts_by_ωB97M-V_kJ_per_mol": {"energy_in_a_vacuum": -81.0, "the_continuum": 18.9, "zero_point_energy": 15.9, "thermal_enthalpy": -6.2, "minus_T_times_entropy": 72.3}, "the_same_rise_by_the_structures'_B3LYP-D4_kJ_per_mol": 6.7}, "rates": [{"celsius": 25, "barrier_by_ωB97M-V_kJ_per_mol": 19.9, "log10_of_the_rate_per_second_with_1_mol_per_L_of_etchant": {"ωB97M-V": 9.3, "PBE0-D3(BJ)": 9.5, "r²SCAN-D4": 9.8, "LC-ωPBE-D3(BJ)": 8.5, "ωB97M-V in C-PCM": 8.9}, "log10_of_the_dilute_rate_constant_from_the_separate_reactants_by_ωB97M-V_L_per_mol_s": 9.3}, {"celsius": 80, "barrier_by_ωB97M-V_kJ_per_mol": 33.3, "log10_of_the_rate_per_second_with_1_mol_per_L_of_etchant": {"ωB97M-V": 7.9, "PBE0-D3(BJ)": 8.1, "r²SCAN-D4": 9.5, "LC-ωPBE-D3(BJ)": 7.3, "ωB97M-V in C-PCM": 7.6}}], "net_reaction": {"about": "That bond's reaction with the neutral reagent, between separate molecules in the continuum with no explicit water, each at 1 mol/L but for water, which is pure. Against eight measured equilibria, ωB97M-V's net reactions are 28 kJ/mol (109%) too favourable for the four in which HF replaces a borate's OH, and 6 (47%) off on average for the rest. Against the NBS tables (Wagman et al., J. Phys. Chem. Ref. Data 11, Suppl. 2, 1982), ωB97M-V in SMD hydrates a lone HF 14 kJ/mol (43%) too weakly, and a water 4 kJ/mol (16%) too strongly, which by itself makes the side with HF too high.", "smiles": "F + [OH][Ge]([OH])([OH])[O][Ge]([OH])([OH])[OH] >> [OH][Ge]([OH])([OH])[F] + [OH][Ge]([OH])([OH])[OH]", "free_energy_at_25_C_kJ_per_mol": {"ωB97M-V": -29.3, "PBE0-D3(BJ)": -27.7, "r²SCAN-D4": -31.4, "LC-ωPBE-D3(BJ)": -28.6, "CCSD(T)": -25.0, "ωB97M-V in C-PCM": -22.6}, "energy_without_thermal_terms_by_ωB97M-V_kJ_per_mol": -16.0}, "starts_in_the_search": 10427, "series": ["Ge–OGe(OH)₃, with OH or F on the centre, in which what changes is the number of F groups on the centre", "Ge(OH)₃ bound to a bridge or a halogen, in which what changes is the group that leaves", "M(OH)₃–OM(OH)₃, in which what changes is the element M", "Ge(OH)₃–OGe(OH)₃ with each etchant"], "structures_ang": {"the separate cluster": ["O -1.713 0.677 0.645", "Ge -0.489 -0.357 1.429", "O 0.066 0.239 2.997", "O -1.063 -1.975 1.843", "O 0.837 -0.387 0.258", "Ge 0.955 0.186 -1.424", "O 2.352 1.255 -1.607", "O -0.570 0.955 -1.904", "O 1.410 -1.136 -2.508", "H -2.595 0.633 1.051", "H 0.411 1.146 2.950", "H -1.401 -2.460 1.071", "H 2.268 2.072 -1.087", "H -1.192 0.974 -1.143", "H 0.725 -1.821 -2.571"], "the reactants' complex": ["O -0.291 -2.836 -2.470", "Ge -0.800 -1.371 -1.638", "O -2.327 -1.757 -0.838", "O -0.910 -0.046 -2.809", "O 0.381 -0.959 -0.351", "Ge 1.677 0.256 -0.275", "O 2.854 -0.241 0.933", "O 0.996 1.869 0.016", "O 2.418 0.218 -1.891", "F 0.163 2.129 2.446", "O -2.987 0.680 0.321", "O 2.249 -2.232 -3.250", "O 2.196 0.708 3.353", "O -1.383 2.160 -1.279", "O -1.606 0.488 2.520", "O -0.349 -1.742 2.184", "H 0.634 -2.711 -2.813", "H -2.686 -0.950 -0.396", "H -1.114 0.815 -2.362", "H 2.626 0.080 1.853", "H 0.699 1.994 0.968", "H 3.242 0.728 -1.952", "H -0.842 1.229 2.493", "H -2.499 1.309 -0.274", "H -3.896 1.009 0.386", "H 2.363 -1.354 -2.819", "H 2.315 -2.055 -4.201", "H 1.413 1.262 3.104", "H 1.843 0.012 3.928", "H -1.562 3.057 -1.599", "H -0.504 2.187 -0.825", "H -2.178 0.596 1.690", "H -1.145 -0.420 2.436", "H -0.932 -2.516 2.156", "H -0.059 -1.596 1.253"], "saddle 1": ["O 0.269 -3.101 -1.325", "Ge -0.368 -1.549 -0.786", "O -1.641 -1.979 0.370", "O -0.968 -0.617 -2.167", "O 0.841 -0.614 0.126", "Ge 2.167 0.444 -0.381", "O 3.683 0.093 0.460", "O 1.670 2.148 -0.600", "O 2.642 -0.033 -2.048", "F 1.818 1.362 1.935", "O -3.693 -0.272 0.369", "O 2.722 -2.764 -2.413", "O -2.108 1.921 0.854", "O -0.890 2.049 -1.552", "O -0.412 1.078 2.690", "O -0.969 -1.453 2.970", "H 1.162 -3.015 -1.759", "H -2.427 -1.360 0.343", "H -0.973 0.358 -1.985", "H 3.576 0.363 1.389", "H 1.551 2.521 0.294", "H 2.012 0.283 -2.717", "H 0.627 1.200 2.337", "H -3.219 0.566 0.593", "H -4.285 -0.439 1.117", "H 2.767 -1.780 -2.337", "H 2.758 -2.946 -3.365", "H -1.689 2.055 -0.038", "H -2.534 2.763 1.079", "H -1.130 2.716 -2.213", "H 0.056 2.211 -1.318", "H -1.042 1.419 1.982", "H -0.607 0.089 2.812", "H -0.196 -1.974 3.239", "H -1.173 -1.744 2.045"], "intermediate 1": ["O -2.575 0.103 1.724", "Ge -1.098 -0.753 1.286", "O 0.262 0.073 2.111", "O -1.320 -2.397 1.933", "O -0.810 -0.778 -0.451", "Ge -0.239 -2.216 -1.522", "O -1.918 -2.731 -1.927", "O 0.633 -1.040 -2.591", "O 0.630 -2.953 -0.096", "F 0.379 -3.623 -2.582", "O -2.288 2.691 0.893", "O -1.286 1.666 -1.505", "O 2.416 -1.165 0.983", "O 1.015 2.527 -0.848", "O 0.364 2.720 1.664", "O 2.443 0.480 -1.233", "H -2.547 1.058 1.461", "H 1.125 -0.314 1.811", "H -0.692 -2.983 1.465", "H -2.544 -2.140 -1.479", "H 1.037 -1.516 -3.334", "H 1.891 -1.920 0.619", "H 1.012 -3.812 -0.342", "H -2.890 3.406 1.152", "H -1.405 2.918 1.265", "H -1.165 0.728 -1.201", "H -1.817 2.080 -0.789", "H 2.553 -0.046 -0.407", "H 3.163 -1.552 1.463", "H 0.864 3.215 2.330", "H 0.082 2.218 -1.190", "H 0.877 2.668 0.145", "H 0.375 1.763 1.940", "H 1.643 1.698 -0.967", "H 1.829 -0.072 -1.781"], "saddle 2": ["O -1.064 -2.397 2.072", "Ge -1.051 -0.741 1.464", "O -2.601 0.024 1.797", "O 0.228 0.225 2.222", "O -0.775 -0.815 -0.319", "Ge -0.107 -2.266 -1.453", "O 1.577 -1.829 -0.946", "O -1.056 -3.413 -0.435", "O -0.807 -1.518 -2.917", "F 0.537 -3.653 -2.484", "O -2.484 2.501 0.670", "O 0.104 2.856 1.450", "O 2.493 -1.011 1.527", "O 0.868 2.637 -1.229", "O -1.350 1.246 -1.455", "O 2.720 0.647 -1.525", "H -1.096 -3.002 1.290", "H -2.648 0.949 1.440", "H 1.121 -0.186 2.032", "H 2.206 -2.456 -1.342", "H -0.866 -4.329 -0.692", "H 2.175 -1.383 0.671", "H -1.281 -0.688 -2.741", "H -3.122 3.224 0.770", "H -1.617 2.828 1.019", "H 0.442 3.455 2.132", "H 0.219 1.940 1.806", "H 3.445 0.711 -0.884", "H 2.651 -1.780 2.096", "H -0.499 1.790 -1.473", "H 0.745 2.796 -0.267", "H -1.930 1.734 -0.818", "H -1.040 0.170 -0.854", "H 1.575 1.947 -1.296", "H 2.285 -0.213 -1.326"], "intermediate 2": ["O -1.237 -2.343 1.968", "Ge -1.105 -0.689 1.369", "O -2.653 0.081 1.644", "O 0.189 0.252 2.137", "O -0.718 -0.792 -0.401", "Ge -0.054 -2.336 -1.485", "O -1.732 -2.824 -1.852", "O 0.786 -1.114 -2.497", "O 0.736 -2.900 0.040", "F 0.599 -3.748 -2.451", "O -2.491 2.556 0.590", "O 0.040 2.925 1.527", "O 2.401 -1.018 1.230", "O 1.084 2.702 -1.064", "O -1.210 1.362 -1.574", "O 2.659 0.454 -1.141", "H -0.556 -2.887 1.519", "H -2.677 1.016 1.300", "H 1.076 -0.136 1.903", "H -2.362 -2.217 -1.430", "H 1.222 -1.550 -3.247", "H 1.927 -1.790 0.840", "H 1.148 -3.771 -0.089", "H -3.150 3.256 0.715", "H -1.647 2.881 0.991", "H 0.156 1.997 1.845", "H 0.325 3.499 2.254", "H 2.696 0.006 -0.268", "H 3.079 -1.383 1.818", "H -0.362 1.880 -1.490", "H 0.838 2.870 -0.128", "H -1.821 1.819 -0.952", "H -0.921 0.104 -0.933", "H 1.709 1.935 -1.034", "H 2.028 -0.098 -1.655"], "saddle 3": ["O -1.575 0.790 2.334", "Ge -1.916 0.955 0.589", "O -3.238 2.076 0.223", "O -2.476 -0.550 -0.151", "O -0.333 1.520 0.052", "Ge 2.050 0.926 1.298", "O 1.047 0.126 2.513", "O 1.883 2.680 1.146", "O 2.371 0.034 -0.181", "F 3.635 0.862 2.086", "O -0.070 1.815 -2.549", "O 0.678 -2.586 2.730", "O 0.709 -1.710 -1.202", "O -1.380 -0.614 -2.731", "O -1.065 -2.690 0.683", "O 2.664 1.478 -2.515", "H -2.237 0.276 2.826", "H -3.031 2.990 0.483", "H -1.988 -1.344 0.202", "H 0.091 0.394 2.506", "H 1.008 2.847 0.745", "H 1.654 -0.603 -0.502", "H 0.900 1.669 -2.662", "H -0.502 0.972 -2.810", "H -1.876 -1.088 -3.415", "H 0.332 -2.732 3.624", "H 0.891 -1.623 2.692", "H 0.082 -1.324 -1.852", "H 0.118 -2.138 -0.540", "H -0.248 1.652 -0.945", "H -1.942 -0.622 -1.924", "H -0.498 -2.707 1.501", "H -1.447 -3.576 0.594", "H 3.054 0.884 -3.174", "H 2.655 0.960 -1.675"], "the products' complex": ["O -1.803 -1.411 -2.359", "Ge -0.554 -1.678 -1.147", "O -1.156 -1.537 0.529", "O -0.007 -3.337 -1.368", "O 0.855 -0.608 -1.392", "Ge 1.743 -0.391 2.155", "O 2.543 -0.080 0.612", "O 0.792 0.958 2.757", "O 0.929 -1.961 2.204", "F 3.064 -0.529 3.300", "O -3.543 0.544 -1.758", "O -1.890 2.469 -0.720", "O 2.522 2.607 -0.164", "O -1.586 0.954 1.482", "O 1.996 -3.836 0.412", "O 0.502 2.027 -1.860", "H -2.446 -0.686 -2.114", "H -1.373 -0.607 0.813", "H 0.729 -3.573 -0.741", "H 1.950 -0.347 -0.149", "H -0.095 1.015 2.305", "H 0.091 -1.908 1.666", "H 1.708 -3.241 1.139", "H 0.635 0.330 -1.641", "H -4.131 0.266 -1.038", "H -2.119 3.410 -0.681", "H -1.014 2.409 -1.185", "H 2.604 1.698 0.206", "H 2.239 3.156 0.583", "H -2.369 1.034 2.047", "H -1.721 1.592 0.731", "H 1.980 -4.728 0.792", "H -3.011 1.287 -1.381", "H 1.248 2.343 -1.281", "H 0.691 2.358 -2.752"]}, "run_times": ["search by a learned potential (OrbMol-v2) plus a model of solvation (35 atoms): 1,001 s on 32 vCPUs (AMD EPYC).", "convergence of saddles, with the descents to their ends, by B3LYP-D4 in C-PCM water, in PySCF, 3 runs (35 atoms): 1,204 to 1,591 s each on 16 vCPUs (AMD EPYC).", "relaxation of the lowest candidates by B3LYP-D4 in C-PCM water, in PySCF, 4 runs (35 atoms): 730 to 1,013 s each on 16 vCPUs (AMD EPYC, Intel Xeon).", "vibrations by B3LYP-D4 in C-PCM water, in PySCF, 7 runs (35 atoms): 1,329 to 2,148 s each on 32 vCPUs (AMD EPYC, Intel Xeon).", "search by a learned potential (OrbMol-v2) plus a model of solvation, 2 runs (15 to 20 atoms): 130 to 680 s each on 16 vCPUs (AMD EPYC, Intel Xeon).", "relaxation of the lowest candidates by B3LYP-D4 in C-PCM water, in PySCF (15 atoms): 366 s on 8 vCPUs (Intel Xeon).", "vibrations by B3LYP-D4 in C-PCM water, in PySCF, 2 runs (15 to 20 atoms): 256 to 299 s each on 16 vCPUs (AMD EPYC, Intel Xeon).", "relaxation of the lowest candidates by B3LYP-D4 in C-PCM water, in PySCF, 4 runs (2 to 20 atoms): 12 to 271 s each on 4 vCPUs (AMD EPYC, Intel Xeon).", "search by a learned potential (OrbMol-v2) plus a model of solvation, 3 runs (2 to 9 atoms): 11 to 198 s each on 4 vCPUs (AMD EPYC, Intel Xeon).", "vibrations by B3LYP-D4 in C-PCM water, in PySCF, 3 runs (2 to 9 atoms): 7 to 126 s each on 4 vCPUs (AMD EPYC).", "def2-TZVPD single points in PySCF, in four functionals in SMD water, and in ωB97M-V also in C-PCM and a vacuum, 7 runs (35 atoms): 1,411 to 1,850 s each on 8 vCPUs (AMD EPYC, Intel Xeon).", "def2-TZVPD single points in PySCF, in four functionals in SMD water, and in ωB97M-V also in C-PCM and a vacuum, 5 runs (2 to 20 atoms): 11 to 336 s each on 4 vCPUs (AMD EPYC)."]}